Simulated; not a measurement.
{"formula": "C6H16Cl4N4Pt", "space_group": "P2_1/c", "property": "refractive index and optical absorption", "method": {"name": "r²SCAN+rVV10 by independent particles, moved to HSE06's gap, without excitons, local fields, phonons or spin–orbit coupling", "program": "dft", "known_error": "In our tests on three crystals of molecules or rare-gas atoms the refractive index was 6 to 9% too high, partly because their relaxed cells are denser than the measured ones."}, "notes": ["If p, d or f levels of Pt form a band edge, spin–orbit coupling mixes them, which can brighten a weak or forbidden transition, though not one that parity forbids, and can shrink the spread between polarisations.", "If this gap lies between the filled and the empty d levels of Pt, excitations within that shell can absorb light far below it.", "The onsets rest on HSE06's gap, which is too narrow in such crystals, and leave out excitons, which lower a real edge and so take back much of that error, or reverse it. In our two tests, that gap lay 0.3 and 0.4 eV above the measured edge of absorption.", "The remaining notes are on the crystal's structure and ground state.", "In a crystal of molecules, the gap in r²SCAN+rVV10 was typically 35 to 45% narrower than by G₀W₀ in our tests."], "caution": "Some of these results are doubtful; see the notes after them.", "structure": {"cell": {"a": 6.275, "b": 11.597, "c": 9.162, "beta": 95.68}, "sites": [["N", "4e", 0.0368, 0.2157, 0.6127], ["N", "4e", 0.217, 0.1307, 0.0189], ["H", "4e", 0.047, 0.1371, 0.6606], ["H", "4e", 0.0935, 0.7357, 0.3745], ["H", "4e", 0.2787, 0.0776, 0.3825], ["H", "4e", 0.3615, 0.1076, 0.987], ["H", "4e", 0.4016, 0.1228, 0.6488], ["H", "4e", 0.4275, 0.1974, 0.3294], ["H", "4e", 0.4384, 0.5795, 0.0831], ["H", "4e", 0.4547, 0.7424, 0.9089], ["Pt", "2a", 0, 0, 0], ["C", "4e", 0.2094, 0.2369, 0.0657], ["C", "4e", 0.4045, 0.1884, 0.5635], ["C", "4e", 0.4174, 0.1321, 0.414], ["Cl", "4e", 0.1402, 0.5435, 0.2798], ["Cl", "4e", 0.2615, 0.6154, 0.6254]], "relaxed_in": "r²SCAN+rVV10", "starting_structure": "a measured one from the Crystallography Open Database"}, "values": {"refractive_index_at_long_wavelengths": 1.79, "electronic_permittivity": 3.2, "refractive_index_at_589_nm": 1.83, "refractive_index_at_589_nm_by_polarisation": {"at 46° from c": 1.79, "along b": 1.84, "at 40° from a": 1.86}, "birefringence_at_long_wavelengths": 0.067, "birefringence_at_589_nm": 0.073, "abbe_number": 25, "onset_of_direct_absorption_at_1_per_μm_eV": 3.78, "onset_above_band_gap_eV": 0.64, "onset_of_direct_absorption_at_10_per_μm_eV": 4.56, "direct_absorption_at_589_nm_per_μm": 0, "efficiency_of_an_ideal_solar_cell_0.5_μm_thick_by_direct_absorption_percent": 0.9}, "ground_state": {"method": "r²SCAN+rVV10", "program": "dft", "energy_above_hull_meV_per_atom": 189, "magnetic_order": "none"}, "notes_on_the_results": {"notes": ["Every transition is moved up by 1.09 eV, which makes the least direct gap 3.14 eV, as in HSE06. That is also its band gap.", "The transition across r²SCAN+rVV10's least direct gap, at Γ, is forbidden or nearly so: its Kane energy 2|p|²/m is under 0.01 eV. The first transition at that point whose mean Kane energy is 1 eV or more lies 2.39 eV higher.", "Direct absorption that is under 1 per μm, but can still matter in a thick piece, begins at the least direct gap of 3.14 eV.", "Some polarisation reaches 1 per μm at 3.34 eV, but from 3.41 to 3.72 eV none does, and only at 3.87 eV do they all. The first polarisation lies along b and the last nearly perpendicular to the ab plane, 90° apart. In between, the strongest absorption falls back to 0.00 per μm, at 3.61 eV.", "Up to 10 eV, the mean ε₂, smoothed by 0.1 eV, has 8 peaks, of which the lowest in energy and the most prominent are 0.25 at 3.9 eV, 1.9 at 4.8 eV, 4.3 at 5.8 eV and 3.4 at 7.1 eV.", "Sunlight (AM1.5G) offers 1.2 mA/cm² above the band gap of 3.14 eV, of which a film 500 nm thick on a mirror, with no reflection at its front, absorbs 0.4. With only the radiative loss of a perfect absorber with that gap, a film's efficiency would be 0.9%.", "A weaker band lies below the main absorption, and the onset at 1 per μm may be either's."]}, "run_times": {"this_property": ["HSE06 single point with band energies (62 atoms, 12 k-points, bands at 4 k-points): 39 s on 32 vCPUs (Intel Xeon).", "r²SCAN+rVV10 single point with independent-particle optics (62 atoms, 24 k-points, 272 bands, k·p interpolation between the k-points): 32 s on 16 vCPUs (AMD EPYC).", "r²SCAN+rVV10 single point with independent-particle optics (62 atoms, 24 k-points, 1 k-point for the optics, 92 empty bands): 33 s on 16 vCPUs (Intel Xeon).", "Together these used 38 vCPU-minutes."]}}